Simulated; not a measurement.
{"formula": "Ge2SiAs3", "space_group": "C2/m", "property": "surface energy and band edges", "of": {"face": "(2 0 -1)", "termination": "As, with As at 0.59 Å and As at 0.70 Å beneath it as cut"}, "method": {"name": "r²SCAN+rVV10 on a slab, with HSE06 for the band edges that are marked so", "program": "dft", "known_error": "In our tests on ten faces, ionisation energies were on average 0.4 eV off in HSE06 and 0.8 in r²SCAN, and up to 1.1 and 1.7 too low (MgO), and seven faces' affinities 0.3 and 0.4 eV off on average, and up to 0.9 and 1.2; the surface energy is untested."}, "notes": ["Layers, chains or molecules can stay where the learned potential left them, with forces under the limit, so the outer atoms' moves are unsure.", "The cut breaks no bond between nearest neighbours.", "The slab is bare and stoichiometric. A learned potential (PET-OMat) chose its cut and starting positions, from which r²SCAN+rVV10 relaxed it, with its middle held. A reconstruction may have been missed."], "caution": "The crystal's structure or ground state is in some doubt; see the notes after the results.", "values": {"surface_energy_J_per_m2": 0.16, "cleavage_energy_meV_per_A2": 19.7, "ionisation_energy_eV": 4.89, "electron_affinity_eV": 4.12, "ionisation_energy_hse06_eV": 5.0, "electron_affinity_hse06_eV": 3.9, "gap_at_face_eV": 0.77, "tensile_surface_stress_averaged_over_directions_N_per_m": 0.4, "outer_atoms_move_out_from_slab_middle_A": {"As": -0.01}}, "structure": {"cell": {"a": 16.115, "b": 3.741, "c": 9.607, "beta": 104.11}, "sites": [["Ge", "4i", 0.0685, 0, 0.0895], ["Ge", "4i", 0.2598, 0, 0.7049], ["Si", "4i", 0.371, 0, 0.5799], ["As", "4i", 0.0385, 0, 0.3313], ["As", "4i", 0.3406, 0, 0.3256], ["As", "4i", 0.3428, 0, 0.9547]], "relaxed_in": "r²SCAN+rVV10", "starting_structure": "a calculated one, made by putting other elements into a structure from the Materials Project or the Crystallography Open Database and relaxing it with the learned potential PET-OMat", "slab": {"atoms": 36, "thickness_A": 20.6, "surface_cell": {"a": 3.74, "b": 11.09, "gamma": 80.3}}}, "ground_state": {"method": "r²SCAN+rVV10", "program": "dft", "energy_above_hull_meV_per_atom": 4, "magnetic_order": "none"}, "notes_on_the_results": {"notes": ["The remaining notes are on the crystal's structure and ground state.", "At its size, the gap in r²SCAN+rVV10 is typically 20 to 40% too narrow, by our tests, and can be under half the real one."]}, "run_times": {"this_property": ["The learned potential PET-OMat, first guess at the structure, which DFT may not use (12 atoms): 14 s on 4 vCPUs (AMD EPYC).", "The learned potential PET-OMat, screening and relaxations of candidate slabs (at most 128 atoms, 14 faces): 3.2 min on 16 vCPUs (Intel Xeon).", "r²SCAN+rVV10 relaxation in a fixed cell (24 atoms, 12 k-points, cell with vacuum, 4 steps): 14 s on 16 vCPUs (AMD EPYC).", "r²SCAN+rVV10 single point, 2 runs: 34 s (12 atoms, 120 k-points) and 38 s (24 atoms, 24 k-points, cell with vacuum) on 4 vCPUs (Intel Xeon).", "r²SCAN+rVV10 relaxation in a fixed cell (36 atoms, 12 k-points, cell with vacuum, 5 steps): 27 s on 16 vCPUs (Intel Xeon).", "r²SCAN+rVV10 single point (36 atoms, 24 k-points, cell with vacuum): 23 s on 16 vCPUs (AMD EPYC).", "r²SCAN+rVV10 single point (24 atoms, 10 k-points, cell with vacuum): 26 s on 4 vCPUs (Intel Xeon).", "r²SCAN+rVV10 single point with band energies (36 atoms, 24 k-points, bands at 24 k-points, cell with vacuum): 49 s on 16 vCPUs (AMD EPYC).", "r²SCAN+rVV10 single point with band energies, 2 runs (12 atoms, bands at 1 k-point): 13 s (60 k-points) and 14 s (81 k-points) on 4 vCPUs (Intel Xeon).", "HSE06 single point with band energies (12 atoms, 60 k-points, bands at 6 k-points): 45 s on 16 vCPUs (AMD EPYC).", "HSE06 single point (24 atoms, 10 k-points, cell with vacuum): 58 s on 16 vCPUs (AMD EPYC).", "Together these used 2.0 vCPU-hours."]}}